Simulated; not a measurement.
{"series": "Binding of C₃H₂O₄²⁻, to give M(III) with 3 × malonate, at a net charge of −3", "what_changes": "the element M", "about": "These values are gathered from the members' own records, and the series may have further members that aren't given here. A pair of members is compared in the methods that have both. The methods disagree on it if two put it in opposite orders, each by more than any stated margin, and it's otherwise too close to tell if one is within that margin. Signs are counted likewise. A percentage is null where the mean size is within the margin. Agreement between methods doesn't show that they're right.", "quantities": [{"quantity": "log₁₀ K of binding, with 12 outer waters", "methods_and_checks": ["Single points in def2-TZVPD and SMD water, with any CCSD(T) in a local approximation (DLPNO) and near its basis limit, on B3LYP-D4's structures and vibrations of the lowest forms that a learned potential proposed, at 25 °C. Any CCSD(T) has ωB97M-V's outer waters. All methods share their arrangements, which scatter by about 6 kJ/mol a solute, so small differences between members may be chance. Against 553 binding constants that were measured, or follow from measured constants, ωB97M-V's values with 12 outer waters were 2.5 powers of ten off on average (50% of their mean size), with a mean error of +1.8. The other methods' average misses were: PBE0-D3(BJ) 3.3, r²SCAN-D4 2.9, CCSD(T) 2.5 (on 131). Between like-charged cases that differ only in the ion or the ligand, the 2741 changes were off by 67% of their measured mean size, and 92% of the 1754 of a power of ten or more had the right sign. Within one oxidation state, the 2708 changes were off by 67% of their measured mean size, and 92% of the 1736 of a power of ten or more had the right sign. The check of ωB97M-V, whose marks were 2 powers of ten, 50% and 85%, was missed."], "members": [{"member": "Al", "note": "[Al(C₃H₂O₄)₂(H₂O)₂]⁻ + C₃H₂O₄²⁻ ⇌ [Al(C₃H₂O₄)₃]³⁻ + 2 H₂O.", "ωB97M-V": -1.8, "PBE0-D3(BJ)": -1.7, "r²SCAN-D4": -3.6}, {"member": "Fe", "note": "[Fe(C₃H₂O₄)₂(H₂O)₂]⁻ + C₃H₂O₄²⁻ ⇌ [Fe(C₃H₂O₄)₃]³⁻ + 2 H₂O.", "ωB97M-V": 0.6, "PBE0-D3(BJ)": 1.0, "r²SCAN-D4": 0.1}, {"member": "Ga", "note": "[Ga(C₃H₂O₄)₂(H₂O)₂]⁻ + C₃H₂O₄²⁻ ⇌ [Ga(C₃H₂O₄)₃]³⁻ + 2 H₂O.", "ωB97M-V": -1.6, "PBE0-D3(BJ)": -1.3, "r²SCAN-D4": -3.3}, {"member": "Ru", "note": "[Ru(C₃H₂O₄)₂(H₂O)₂]⁻ + C₃H₂O₄²⁻ ⇌ [Ru(C₃H₂O₄)₃]³⁻ + 2 H₂O.", "ωB97M-V": 2.3, "PBE0-D3(BJ)": 1.3, "r²SCAN-D4": 0.7}, {"member": "In", "note": "[In(C₃H₂O₄)₂(H₂O)₂]⁻ + C₃H₂O₄²⁻ ⇌ [In(C₃H₂O₄)₃]³⁻ + 2 H₂O. Its record lists a doubt.", "ωB97M-V": -1.9, "PBE0-D3(BJ)": -1.4, "r²SCAN-D4": -3.1}, {"member": "Ce", "note": "[Ce(C₃H₂O₄)₂(H₂O)₄]⁻ + C₃H₂O₄²⁻ ⇌ [Ce(C₃H₂O₄)₃(H₂O)₂]³⁻ + 2 H₂O.", "ωB97M-V": -1.7, "PBE0-D3(BJ)": -0.8, "r²SCAN-D4": -1.3}], "agreement": {"margin": 0.5, "all methods": {"on_each_member's_sign": {"agree": 5, "disagree": 0, "too_close_to_tell": 1}, "on_each_pair's_order": {"agree": 8, "disagree": 0, "too_close_to_tell": 7}}, "PBE0-D3(BJ) against ωB97M-V": {"on_each_member's_sign": {"agree": 6, "disagree": 0}, "on_each_pair's_order": {"agree": 8, "disagree": 0, "too_close_to_tell": 7}, "mean_difference": 0.2, "mean_absolute_difference_as_percent_of_the_mean_size": 32.3, "mean_absolute_difference_in_changes_between_members_as_percent_of_their_mean_size": 38.2}, "r²SCAN-D4 against ωB97M-V": {"on_each_member's_sign": {"agree": 5, "disagree": 0, "too_close_to_tell": 1}, "on_each_pair's_order": {"agree": 9, "disagree": 0, "too_close_to_tell": 6}, "mean_difference": -1.07, "mean_absolute_difference_as_percent_of_the_mean_size": 72.7, "mean_absolute_difference_in_changes_between_members_as_percent_of_their_mean_size": 53.0}}}, {"quantity": "log₁₀ K of binding, with no outer waters", "methods_and_checks": ["Single points in def2-TZVPD and SMD water, with any CCSD(T) in a local approximation (DLPNO) and near its basis limit, on B3LYP-D4's structures and vibrations of the lowest forms that a learned potential proposed, at 25 °C. Each species' form was chosen by ωB97M-V, allowing for outer waters, and so needn't be its lowest without them, or in another method. Against 553 binding constants that were measured, or follow from measured constants, ωB97M-V's values with no outer waters were 9.3 powers of ten off on average (185% of their mean size), with a mean error of +9.3. The other methods' average misses were: PBE0-D3(BJ) 10.0, r²SCAN-D4 10.1, LC-ωPBE-D3(BJ) 10.4, CCSD(T) 9.1 (on 188). Between like-charged cases that differ only in the ion or the ligand, the 2741 changes were off by 121% of their measured mean size, and 93% of the 1754 of a power of ten or more had the right sign. Within one oxidation state, the 2708 changes were off by 120% of their measured mean size, and 93% of the 1736 of a power of ten or more had the right sign. The check of ωB97M-V, whose marks were 2 powers of ten, 50% and 85%, was missed."], "members": [{"member": "Al", "note": "[Al(C₃H₂O₄)₂(H₂O)₂]⁻ + C₃H₂O₄²⁻ ⇌ [Al(C₃H₂O₄)₃]³⁻ + 2 H₂O.", "ωB97M-V": 12.7, "PBE0-D3(BJ)": 12.4, "r²SCAN-D4": 12.5, "LC-ωPBE-D3(BJ)": 12.9}, {"member": "Fe", "note": "[Fe(C₃H₂O₄)₂(H₂O)₂]⁻ + C₃H₂O₄²⁻ ⇌ [Fe(C₃H₂O₄)₃]³⁻ + 2 H₂O.", "ωB97M-V": 12.9, "PBE0-D3(BJ)": 12.6, "r²SCAN-D4": 12.9, "LC-ωPBE-D3(BJ)": 12.9}, {"member": "Ga", "note": "[Ga(C₃H₂O₄)₂(H₂O)₂]⁻ + C₃H₂O₄²⁻ ⇌ [Ga(C₃H₂O₄)₃]³⁻ + 2 H₂O.", "ωB97M-V": 12.5, "PBE0-D3(BJ)": 12.1, "r²SCAN-D4": 12.4, "LC-ωPBE-D3(BJ)": 12.6}, {"member": "Ru", "note": "[Ru(C₃H₂O₄)₂(H₂O)₂]⁻ + C₃H₂O₄²⁻ ⇌ [Ru(C₃H₂O₄)₃]³⁻ + 2 H₂O.", "ωB97M-V": 13.1, "PBE0-D3(BJ)": 13.1, "r²SCAN-D4": 13.8, "LC-ωPBE-D3(BJ)": 13.3}, {"member": "In", "note": "[In(C₃H₂O₄)₂(H₂O)₂]⁻ + C₃H₂O₄²⁻ ⇌ [In(C₃H₂O₄)₃]³⁻ + 2 H₂O. Its record lists a doubt.", "ωB97M-V": 11.9, "PBE0-D3(BJ)": 11.5, "r²SCAN-D4": 11.8, "LC-ωPBE-D3(BJ)": 12.0}, {"member": "Ce", "note": "[Ce(C₃H₂O₄)₂(H₂O)₄]⁻ + C₃H₂O₄²⁻ ⇌ [Ce(C₃H₂O₄)₃(H₂O)₂]³⁻ + 2 H₂O.", "ωB97M-V": 6.1, "PBE0-D3(BJ)": 6.1, "r²SCAN-D4": 6.1, "LC-ωPBE-D3(BJ)": 6.3}], "agreement": {"margin": 0.5, "all methods": {"on_each_member's_sign": {"agree": 6, "disagree": 0}, "on_each_pair's_order": {"agree": 10, "disagree": 0, "too_close_to_tell": 5}}, "PBE0-D3(BJ) against ωB97M-V": {"on_each_member's_sign": {"agree": 6, "disagree": 0}, "on_each_pair's_order": {"agree": 10, "disagree": 0, "too_close_to_tell": 5}, "mean_difference": -0.233, "mean_absolute_difference_as_percent_of_the_mean_size": 2.0, "mean_absolute_difference_in_changes_between_members_as_percent_of_their_mean_size": 8.4}, "r²SCAN-D4 against ωB97M-V": {"on_each_member's_sign": {"agree": 6, "disagree": 0}, "on_each_pair's_order": {"agree": 10, "disagree": 0, "too_close_to_tell": 5}, "mean_difference": 0.05, "mean_absolute_difference_as_percent_of_the_mean_size": 1.6, "mean_absolute_difference_in_changes_between_members_as_percent_of_their_mean_size": 12.8}, "LC-ωPBE-D3(BJ) against ωB97M-V": {"on_each_member's_sign": {"agree": 6, "disagree": 0}, "on_each_pair's_order": {"agree": 10, "disagree": 0, "too_close_to_tell": 5}, "mean_difference": 0.133, "mean_absolute_difference_as_percent_of_the_mean_size": 1.2, "mean_absolute_difference_in_changes_between_members_as_percent_of_their_mean_size": 3.7}}}, {"quantity": "the product's shortest bond from the centre to that ligand, in Å", "methods_and_checks": ["B3LYP-D4 in C-PCM water, with no outer waters. Each species' form was chosen by ωB97M-V, allowing for outer waters, and so needn't be its lowest without them, or in another method."], "members": [{"member": "Al", "note": "In [Al(C₃H₂O₄)₃]³⁻.", "B3LYP-D4": 1.893}, {"member": "Fe", "note": "In [Fe(C₃H₂O₄)₃]³⁻.", "B3LYP-D4": 2.019}, {"member": "Ga", "note": "In [Ga(C₃H₂O₄)₃]³⁻.", "B3LYP-D4": 1.982}, {"member": "Ru", "note": "In [Ru(C₃H₂O₄)₃]³⁻.", "B3LYP-D4": 2.03}, {"member": "In", "note": "In [In(C₃H₂O₄)₃]³⁻.", "B3LYP-D4": 2.171}, {"member": "Ce", "note": "In [Ce(C₃H₂O₄)₃(H₂O)₂]³⁻.", "B3LYP-D4": 2.44}]}]}